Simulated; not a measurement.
{"series": "Selective deposition: each inhibitor on TiN(111), with a full layer of F in the places of the next N", "what_changes": "the inhibitor", "about": "These values are gathered from the members' own records, and the series may have further members that aren't given here. A pair of members is compared in the methods that have both. The methods disagree on it if two put it in opposite orders, each by more than any stated margin, and it's otherwise too close to tell if one is within that margin. Signs are counted likewise. A percentage is null where the mean size is within the margin. Agreement between methods doesn't show that they're right.", "quantities": [{"quantity": "the whole molecule's adsorption energy, in eV", "methods_and_checks": ["Plane-wave PAW DFT on slabs in the DFT code. Learned potentials proposed the structures, r²SCAN+rVV10 converged them, and any other method is a single point on those. Energies have no zero-point terms. The fastest of the searched reactions is taken for each member, by transition-state theory at 250 °C and 10 Pa, so its sort can change along the series. No rate can exceed the gas's collisions with a site. A star marks what is bound to the surface, and an amorphous face is one small patch, whose sites may not be typical. A product can fall back until its by-product leaves, or until a further step uses it up, which is assumed to take a second. An H atom that splits off an arriving molecule on a metal is assumed not to return. This method's transition states missed our check against measurements: r²SCAN+rVV10 put 18 of 19, mostly of small molecules on silicon and metals, lower against the gas than experiments do, and was off by 0.38 eV on average (76% of their mean size, or 3.7 decades in a rate at 250 °C), and rev-vdW-DF2 by 0.30 eV (59%). A second check judged r²SCAN+rVV10's mean errors by pass marks that we fixed beforehand. Its measurements are mostly of small molecules, and its desorptions mostly of weakly bound ones, near 200 K. The 55 free-energy barriers to desorption from metals were 22% off, mostly too high, which passes, but is no better than guessing one value for all (rev-vdW-DF2 was 30% off, mostly too low, and misses). Without Au and Ag r²SCAN+rVV10's error is 32%, which would miss. The 31 on bare oxides and graphite were 18% off, which passes (rev-vdW-DF2 was 29% off, and misses). The 20 prefactors of desorption were 1.5 decades off, mostly too high, which only just passes, but is no better than guessing one value for all. The 16 free-energy barriers to a first reaction on metals were 26% off, mostly too low, which misses (rev-vdW-DF2 was 26% off, mostly too low, and misses). The 14 free-energy barriers to a layer's decomposition on metals were 51% off, mostly too high, which misses, and is no better than guessing one value for all (rev-vdW-DF2 was 50% off, and misses). The worst was four times too high, in a perfect layer that left its fragments no free site, and 3 more layers gave no value. The 10 chances that a precursor reacts at a collision were 4.2 decades off, too high in 8, which misses, and is no better than guessing one value for all (rev-vdW-DF2 was 4.0 decades off, too high in 8, and misses). About half of those references are our estimates from the dose that saturates a face, whereas the calculation is for its best site. The 12 chances that H₂ or CH₄ reacts at a collision with a metal were 1.6 decades off, too high in 12, which passes (rev-vdW-DF2 was 1.0 decades off, too high in 10, and passes). The 43 full layers' densities were 27% off, which misses. On metals the outcome was right for 42 of 43 molecules that react on heating, and 18 of 27 that leave whole, which misses. Another 5 of its slowest cases hadn't ended. No rate was checked for a precursor of Mo, Ru or Hf, on a native oxide, or for any precursor on a layer. These are calculated steps on ideal slabs, and no forecast of whether or where a film grows, even where the methods agree. A rule that we built on such steps called 22 of 50 published cases of selective deposition rightly (44%), where always saying “no selectivity” gets 25."], "members": [{"member": "BuSH [butanethiol]", "r²SCAN+rVV10": -0.45, "rev-vdW-DF2": -0.38, "optB88-vdW": -0.57}, {"member": "SiMe₃(NMe₂) [(dimethylamino)trimethylsilane]", "r²SCAN+rVV10": -0.51, "rev-vdW-DF2": -0.42, "optB88-vdW": -0.65}, {"member": "aniline", "r²SCAN+rVV10": -0.57, "rev-vdW-DF2": -0.44, "optB88-vdW": -0.65}], "agreement": {"margin": 0.03, "all methods": {"on_each_member's_sign": {"agree": 3, "disagree": 0}, "on_each_pair's_order": {"agree": 2, "disagree": 0, "too_close_to_tell": 1}}, "rev-vdW-DF2 against r²SCAN+rVV10": {"on_each_member's_sign": {"agree": 3, "disagree": 0}, "on_each_pair's_order": {"agree": 2, "disagree": 0, "too_close_to_tell": 1}, "mean_difference": 0.0967, "mean_absolute_difference_as_percent_of_the_mean_size": 19.0, "mean_absolute_difference_in_changes_between_members_as_percent_of_their_mean_size": 50.0}, "optB88-vdW against r²SCAN+rVV10": {"on_each_member's_sign": {"agree": 3, "disagree": 0}, "on_each_pair's_order": {"agree": 2, "disagree": 0, "too_close_to_tell": 1}, "mean_difference": -0.113, "mean_absolute_difference_as_percent_of_the_mean_size": 22.2, "mean_absolute_difference_in_changes_between_members_as_percent_of_their_mean_size": 50.0}}}, {"quantity": "the energy of the fastest reaction's top, from the reactants, in eV", "methods_and_checks": ["Plane-wave PAW DFT on slabs in the DFT code. Learned potentials proposed the structures, r²SCAN+rVV10 converged them, and any other method is a single point on those. Energies have no zero-point terms. The fastest of the searched reactions is taken for each member, by transition-state theory at 250 °C and 10 Pa, so its sort can change along the series. No rate can exceed the gas's collisions with a site. A star marks what is bound to the surface, and an amorphous face is one small patch, whose sites may not be typical. A product can fall back until its by-product leaves, or until a further step uses it up, which is assumed to take a second. An H atom that splits off an arriving molecule on a metal is assumed not to return. This method's transition states missed our check against measurements: r²SCAN+rVV10 put 18 of 19, mostly of small molecules on silicon and metals, lower against the gas than experiments do, and was off by 0.38 eV on average (76% of their mean size, or 3.7 decades in a rate at 250 °C), and rev-vdW-DF2 by 0.30 eV (59%). A second check judged r²SCAN+rVV10's mean errors by pass marks that we fixed beforehand. Its measurements are mostly of small molecules, and its desorptions mostly of weakly bound ones, near 200 K. The 55 free-energy barriers to desorption from metals were 22% off, mostly too high, which passes, but is no better than guessing one value for all (rev-vdW-DF2 was 30% off, mostly too low, and misses). Without Au and Ag r²SCAN+rVV10's error is 32%, which would miss. The 31 on bare oxides and graphite were 18% off, which passes (rev-vdW-DF2 was 29% off, and misses). The 20 prefactors of desorption were 1.5 decades off, mostly too high, which only just passes, but is no better than guessing one value for all. The 16 free-energy barriers to a first reaction on metals were 26% off, mostly too low, which misses (rev-vdW-DF2 was 26% off, mostly too low, and misses). The 14 free-energy barriers to a layer's decomposition on metals were 51% off, mostly too high, which misses, and is no better than guessing one value for all (rev-vdW-DF2 was 50% off, and misses). The worst was four times too high, in a perfect layer that left its fragments no free site, and 3 more layers gave no value. The 10 chances that a precursor reacts at a collision were 4.2 decades off, too high in 8, which misses, and is no better than guessing one value for all (rev-vdW-DF2 was 4.0 decades off, too high in 8, and misses). About half of those references are our estimates from the dose that saturates a face, whereas the calculation is for its best site. The 12 chances that H₂ or CH₄ reacts at a collision with a metal were 1.6 decades off, too high in 12, which passes (rev-vdW-DF2 was 1.0 decades off, too high in 10, and passes). The 43 full layers' densities were 27% off, which misses. On metals the outcome was right for 42 of 43 molecules that react on heating, and 18 of 27 that leave whole, which misses. Another 5 of its slowest cases hadn't ended. No rate was checked for a precursor of Mo, Ru or Hf, on a native oxide, or for any precursor on a layer. These are calculated steps on ideal slabs, and no forecast of whether or where a film grows, even where the methods agree. A rule that we built on such steps called 22 of 50 published cases of selective deposition rightly (44%), where always saying “no selectivity” gets 25."], "members": [{"member": "BuSH [butanethiol]", "note": "F* + BuSH → SBu* + HF.", "r²SCAN+rVV10": 0.96, "rev-vdW-DF2": 1.23, "optB88-vdW": 1.15}, {"member": "SiMe₃(NMe₂) [(dimethylamino)trimethylsilane]", "note": "F* + SiMe₃(NMe₂) → NMe₂* + SiMe₃F. Its saddle is that of one stage of the reaction, and wasn't joined to the reactants and the product, so a higher one may lie on the way.", "r²SCAN+rVV10": 2.29, "rev-vdW-DF2": 2.65, "optB88-vdW": 2.38}, {"member": "aniline", "note": "F* + aniline → NHPh* + HF.", "r²SCAN+rVV10": 1.78, "rev-vdW-DF2": 1.96, "optB88-vdW": 1.83}], "agreement": {"margin": 0.03, "all methods": {"on_each_member's_sign": {"agree": 3, "disagree": 0}, "on_each_pair's_order": {"agree": 3, "disagree": 0}}, "rev-vdW-DF2 against r²SCAN+rVV10": {"on_each_member's_sign": {"agree": 3, "disagree": 0}, "on_each_pair's_order": {"agree": 3, "disagree": 0}, "mean_difference": 0.27, "mean_absolute_difference_as_percent_of_the_mean_size": 16.1, "mean_absolute_difference_in_changes_between_members_as_percent_of_their_mean_size": 13.5}, "optB88-vdW against r²SCAN+rVV10": {"on_each_member's_sign": {"agree": 3, "disagree": 0}, "on_each_pair's_order": {"agree": 3, "disagree": 0}, "mean_difference": 0.11, "mean_absolute_difference_as_percent_of_the_mean_size": 6.6, "mean_absolute_difference_in_changes_between_members_as_percent_of_their_mean_size": 10.5}}}, {"quantity": "the fastest reaction's barrier from the bound molecule, in eV", "methods_and_checks": ["Plane-wave PAW DFT on slabs in the DFT code. Learned potentials proposed the structures, r²SCAN+rVV10 converged them, and any other method is a single point on those. Energies have no zero-point terms. The fastest of the searched reactions is taken for each member, by transition-state theory at 250 °C and 10 Pa, so its sort can change along the series. No rate can exceed the gas's collisions with a site. A star marks what is bound to the surface, and an amorphous face is one small patch, whose sites may not be typical. A product can fall back until its by-product leaves, or until a further step uses it up, which is assumed to take a second. An H atom that splits off an arriving molecule on a metal is assumed not to return. This method's transition states missed our check against measurements: r²SCAN+rVV10 put 18 of 19, mostly of small molecules on silicon and metals, lower against the gas than experiments do, and was off by 0.38 eV on average (76% of their mean size, or 3.7 decades in a rate at 250 °C), and rev-vdW-DF2 by 0.30 eV (59%). A second check judged r²SCAN+rVV10's mean errors by pass marks that we fixed beforehand. Its measurements are mostly of small molecules, and its desorptions mostly of weakly bound ones, near 200 K. The 55 free-energy barriers to desorption from metals were 22% off, mostly too high, which passes, but is no better than guessing one value for all (rev-vdW-DF2 was 30% off, mostly too low, and misses). Without Au and Ag r²SCAN+rVV10's error is 32%, which would miss. The 31 on bare oxides and graphite were 18% off, which passes (rev-vdW-DF2 was 29% off, and misses). The 20 prefactors of desorption were 1.5 decades off, mostly too high, which only just passes, but is no better than guessing one value for all. The 16 free-energy barriers to a first reaction on metals were 26% off, mostly too low, which misses (rev-vdW-DF2 was 26% off, mostly too low, and misses). The 14 free-energy barriers to a layer's decomposition on metals were 51% off, mostly too high, which misses, and is no better than guessing one value for all (rev-vdW-DF2 was 50% off, and misses). The worst was four times too high, in a perfect layer that left its fragments no free site, and 3 more layers gave no value. The 10 chances that a precursor reacts at a collision were 4.2 decades off, too high in 8, which misses, and is no better than guessing one value for all (rev-vdW-DF2 was 4.0 decades off, too high in 8, and misses). About half of those references are our estimates from the dose that saturates a face, whereas the calculation is for its best site. The 12 chances that H₂ or CH₄ reacts at a collision with a metal were 1.6 decades off, too high in 12, which passes (rev-vdW-DF2 was 1.0 decades off, too high in 10, and passes). The 43 full layers' densities were 27% off, which misses. On metals the outcome was right for 42 of 43 molecules that react on heating, and 18 of 27 that leave whole, which misses. Another 5 of its slowest cases hadn't ended. No rate was checked for a precursor of Mo, Ru or Hf, on a native oxide, or for any precursor on a layer. These are calculated steps on ideal slabs, and no forecast of whether or where a film grows, even where the methods agree. A rule that we built on such steps called 22 of 50 published cases of selective deposition rightly (44%), where always saying “no selectivity” gets 25."], "members": [{"member": "BuSH [butanethiol]", "note": "F* + BuSH → SBu* + HF.", "r²SCAN+rVV10": 1.41, "rev-vdW-DF2": 1.61, "optB88-vdW": 1.72}, {"member": "SiMe₃(NMe₂) [(dimethylamino)trimethylsilane]", "note": "F* + SiMe₃(NMe₂) → NMe₂* + SiMe₃F. Its saddle is that of one stage of the reaction, and wasn't joined to the reactants and the product, so a higher one may lie on the way.", "r²SCAN+rVV10": 2.8, "rev-vdW-DF2": 3.07, "optB88-vdW": 3.03}, {"member": "aniline", "note": "F* + aniline → NHPh* + HF.", "r²SCAN+rVV10": 2.35, "rev-vdW-DF2": 2.41, "optB88-vdW": 2.48}], "agreement": {"margin": 0.03, "all methods": {"on_each_member's_sign": {"agree": 3, "disagree": 0}, "on_each_pair's_order": {"agree": 3, "disagree": 0}}, "rev-vdW-DF2 against r²SCAN+rVV10": {"on_each_member's_sign": {"agree": 3, "disagree": 0}, "on_each_pair's_order": {"agree": 3, "disagree": 0}, "mean_difference": 0.177, "mean_absolute_difference_as_percent_of_the_mean_size": 8.1, "mean_absolute_difference_in_changes_between_members_as_percent_of_their_mean_size": 15.1}, "optB88-vdW against r²SCAN+rVV10": {"on_each_member's_sign": {"agree": 3, "disagree": 0}, "on_each_pair's_order": {"agree": 3, "disagree": 0}, "mean_difference": 0.223, "mean_absolute_difference_as_percent_of_the_mean_size": 10.2, "mean_absolute_difference_in_changes_between_members_as_percent_of_their_mean_size": 12.9}}}, {"quantity": "the fastest reaction's effective free-energy barrier G at 250 °C and 10 Pa, in eV, such that its rate for a site is (kT/h) exp(−G/kT)", "methods_and_checks": ["Plane-wave PAW DFT on slabs in the DFT code. Learned potentials proposed the structures, r²SCAN+rVV10 converged them, and any other method is a single point on those. Energies have no zero-point terms. The fastest of the searched reactions is taken for each member, by transition-state theory at 250 °C and 10 Pa, so its sort can change along the series. No rate can exceed the gas's collisions with a site. A star marks what is bound to the surface, and an amorphous face is one small patch, whose sites may not be typical. A product can fall back until its by-product leaves, or until a further step uses it up, which is assumed to take a second. An H atom that splits off an arriving molecule on a metal is assumed not to return. This method's transition states missed our check against measurements: r²SCAN+rVV10 put 18 of 19, mostly of small molecules on silicon and metals, lower against the gas than experiments do, and was off by 0.38 eV on average (76% of their mean size, or 3.7 decades in a rate at 250 °C), and rev-vdW-DF2 by 0.30 eV (59%). A second check judged r²SCAN+rVV10's mean errors by pass marks that we fixed beforehand. Its measurements are mostly of small molecules, and its desorptions mostly of weakly bound ones, near 200 K. The 55 free-energy barriers to desorption from metals were 22% off, mostly too high, which passes, but is no better than guessing one value for all (rev-vdW-DF2 was 30% off, mostly too low, and misses). Without Au and Ag r²SCAN+rVV10's error is 32%, which would miss. The 31 on bare oxides and graphite were 18% off, which passes (rev-vdW-DF2 was 29% off, and misses). The 20 prefactors of desorption were 1.5 decades off, mostly too high, which only just passes, but is no better than guessing one value for all. The 16 free-energy barriers to a first reaction on metals were 26% off, mostly too low, which misses (rev-vdW-DF2 was 26% off, mostly too low, and misses). The 14 free-energy barriers to a layer's decomposition on metals were 51% off, mostly too high, which misses, and is no better than guessing one value for all (rev-vdW-DF2 was 50% off, and misses). The worst was four times too high, in a perfect layer that left its fragments no free site, and 3 more layers gave no value. The 10 chances that a precursor reacts at a collision were 4.2 decades off, too high in 8, which misses, and is no better than guessing one value for all (rev-vdW-DF2 was 4.0 decades off, too high in 8, and misses). About half of those references are our estimates from the dose that saturates a face, whereas the calculation is for its best site. The 12 chances that H₂ or CH₄ reacts at a collision with a metal were 1.6 decades off, too high in 12, which passes (rev-vdW-DF2 was 1.0 decades off, too high in 10, and passes). The 43 full layers' densities were 27% off, which misses. On metals the outcome was right for 42 of 43 molecules that react on heating, and 18 of 27 that leave whole, which misses. Another 5 of its slowest cases hadn't ended. No rate was checked for a precursor of Mo, Ru or Hf, on a native oxide, or for any precursor on a layer. These are calculated steps on ideal slabs, and no forecast of whether or where a film grows, even where the methods agree. A rule that we built on such steps called 22 of 50 published cases of selective deposition rightly (44%), where always saying “no selectivity” gets 25."], "members": [{"member": "BuSH [butanethiol]", "note": "F* + BuSH → SBu* + HF. In r²SCAN+rVV10 that rate is 10^-11.7 s⁻¹.", "r²SCAN+rVV10": 2.57, "rev-vdW-DF2": 2.84, "optB88-vdW": 2.76}, {"member": "SiMe₃(NMe₂) [(dimethylamino)trimethylsilane]", "note": "F* + SiMe₃(NMe₂) → NMe₂* + SiMe₃F. Its saddle is that of one stage of the reaction, and wasn't joined to the reactants and the product, so a higher one may lie on the way. In r²SCAN+rVV10 that rate is 10^-27.0 s⁻¹.", "r²SCAN+rVV10": 4.15, "rev-vdW-DF2": 4.52, "optB88-vdW": 4.25}, {"member": "aniline", "note": "F* + aniline → NHPh* + HF. In r²SCAN+rVV10 that rate is 10^-18.4 s⁻¹.", "r²SCAN+rVV10": 3.26, "rev-vdW-DF2": 3.45, "optB88-vdW": 3.32}], "agreement": {"margin": 0.05, "all methods": {"on_each_member's_sign": {"agree": 3, "disagree": 0}, "on_each_pair's_order": {"agree": 3, "disagree": 0}}, "rev-vdW-DF2 against r²SCAN+rVV10": {"on_each_member's_sign": {"agree": 3, "disagree": 0}, "on_each_pair's_order": {"agree": 3, "disagree": 0}, "mean_difference": 0.277, "mean_absolute_difference_as_percent_of_the_mean_size": 8.3, "mean_absolute_difference_in_changes_between_members_as_percent_of_their_mean_size": 11.4}, "optB88-vdW against r²SCAN+rVV10": {"on_each_member's_sign": {"agree": 3, "disagree": 0}, "on_each_pair's_order": {"agree": 3, "disagree": 0}, "mean_difference": 0.117, "mean_absolute_difference_as_percent_of_the_mean_size": 3.5, "mean_absolute_difference_in_changes_between_members_as_percent_of_their_mean_size": 8.2}}}]}